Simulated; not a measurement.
{"formula": "BaSrAs6", "space_group": "Cm", "property": "surface energy and work function", "of": {"face": "(1 0 0)", "terminations": ["half a plane of As, with 2 As at 1.26 Å and Ba at 1.48 Å beneath it as cut", "half a plane of As, with 2 As at 1.27 Å and Sr at 1.49 Å beneath it as cut"]}, "method": {"name": "r²SCAN+rVV10 on a slab", "program": "dft", "known_error": "In our r²SCAN tests, work functions were 0.2 eV too low on average and up to 0.7 (37 faces of 16 crystals), and five elements' mean surface energies within 21% of measurement; compounds' are untested."}, "notes": ["The surface stress is rough: in our test on one face of a metal, it went from 0.8 to 1.9 N/m with the mesh and the thickness.", "The cut leaves half of one plane on each side, and a face that ends in a whole plane can have very different values.", "The cut breaks 6.5 Ba–As (3.30 to 3.40 Å), 6.5 Sr–As (3.33 to 3.38 Å) and 2.2 As–As (2.48 Å) bonds per nm², for the two new faces together.", "The slab's two sides differ, so its energy and stress are their means, and any pair of numbers is in the order of the terminations.", "The slab is bare and stoichiometric. A learned potential (PET-OMat) chose its cut and starting positions, from which r²SCAN+rVV10 relaxed it, with its middle held. A reconstruction may have been missed, and no other thickness was tried."], "caution": "Some of these results are doubtful; see the notes after them.", "values": {"mean_surface_energy_J_per_m2": 0.68, "work_function_eV": [4.06, 4.38], "mean_tensile_surface_stress_averaged_over_directions_N_per_m": 1.3, "outer_atoms_move_out_from_slab_middle_A": [{"As": -0.39}, {"As": -0.41}]}, "structure": {"cell": {"a": 9.909, "b": 7.727, "c": 5.959, "beta": 112.95}, "sites": [["Ba", "2a", 0, 0, 0], ["Sr", "2a", 0.3268, 0, 0.6703], ["As", "2a", 0.664, 0, 0.1252], ["As", "2a", 0.6623, 0, 0.5406], ["As", "4b", 0.0244, 0.2366, 0.5279], ["As", "4b", 0.3027, 0.2302, 0.152]], "relaxed_in": "r²SCAN+rVV10", "starting_structure": "a calculated one from the Open Quantum Materials Database", "slab": {"atoms": 24, "thickness_A": 13.7, "surface_cell": {"a": 5.96, "b": 7.73, "gamma": 90.0}}}, "ground_state": {"method": "r²SCAN+rVV10", "program": "dft", "energy_above_hull_meV_per_atom": 8, "magnetic_order": "none"}, "notes_on_the_results": {"notes": ["Relaxing moves As atoms by up to 1.1 Å, so the values are of a face that has rearranged, and may no longer end as it was cut.", "Another cut of this face gives 0.57 J/m², as the mean of its two sides."]}, "run_times": {"this_property": ["The learned potential PET-OMat, first guess at the structure, which DFT may not use (8 atoms): 11 s on 4 vCPUs (Intel Xeon).", "The learned potential PET-OMat, screening and relaxations of candidate slabs, 3 runs (at most 112 atoms): from 58 s (1 face) to 2.3 min (12 faces) on 16 vCPUs, summing to 4.5 min.", "r²SCAN+rVV10 relaxation in a fixed cell, 6 runs (cell with vacuum): from 77 s (24 atoms, 35 k-points, 8 steps) to 5.3 min (48 atoms, 24 k-points, 7 steps) on 16 vCPUs (Intel Xeon), summing to 21 min.", "r²SCAN+rVV10 single point, 11 runs: from 34 s (8 atoms, 972 k-points) to 6.0 min (48 atoms, 35 k-points, cell with vacuum) on 16 vCPUs (Intel Xeon), summing to 27 min.", "r²SCAN+rVV10 single point with band energies (24 atoms, 90 k-points, bands at 29 k-points, cell with vacuum): 2.7 min on 16 vCPUs (Intel Xeon).", "Together these used 15 vCPU-hours.", "These runs were for 6 cuts of its faces together."]}}